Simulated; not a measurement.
{"formula": "Zr2Mn3Ge", "space_group": "C2/m", "property": "orbital make-up of the electronic states", "method": {"name": "r²SCAN, with Löwdin's projections of the states", "program": "our DFT code", "known_error": "In our tests on 61 crystals, our DFT code and VASP agreed within 0.05 eV on a centre and 1 point on a share nine times in ten, but another choice of orbitals often changes a share by 10 to 60% of itself, and typically moves a centre by 0.1 eV, or by 0.3 for an early metal's d and 0.7 for a metal's p."}, "notes": ["Our DFT code projects the states on free atoms' orbitals, made orthogonal by Löwdin's method, and our own script averages over energy, so counts and shares are approximate.", "A shell's centre is the mean energy of the middle 80% of its filled states, over all its element's atoms, and its marks are the means around their 10% and 90% points. Its count includes its share of the bonds, so a formally empty shell has one too.", "Energies are from the Fermi level, and states are counted down to −12 eV, or −17 for Zr 4d, Ge 4s and Ge 4p. A shell may have gaps between its marks, so its centre is a mean and needn't be a level. Weight in a distant band can pull a mark far out, and the centre too.", "Densities of states are of both spins, and are converged to about 5%, except beside narrow peaks and in dips. Those at the Fermi level are averaged over about 0.1 eV, so beside a steep edge they take in its tail.", "The rest of the states lies in shells that aren't named, such as most elements' outer s, or in no orbital, as between the atoms. Most metals' empty p shells aren't projected on, so their neighbours' counts and shares take in part of that weight.", "The remaining notes are on the crystal's structure and ground state.", "r²SCAN can give a metal moments that are too large, or that the real one lacks, and can choose the wrong order.", "r²SCAN's large moments on Mn made several metals' volumes over 5% too large in our tests."], "caution": "The crystal's structure or ground state is in some doubt; see the notes after the results.", "values": {"filled_shells": {"Zr 4d": {"electrons_per_atom": 3.2, "centre_eV": -1.75, "lower_mark_eV": -4.4, "upper_mark_eV": -0.3}, "Mn 3d": {"electrons_per_atom": 5.6, "centre_eV": -2.77, "lower_mark_eV": -4.0, "upper_mark_eV": -0.8}, "Ge 4s": {"electrons_per_atom": 1.4, "centre_eV": -9.39, "lower_mark_eV": -10.1, "upper_mark_eV": -4.2}, "Ge 4p": {"electrons_per_atom": 3.3, "centre_eV": -3.62, "lower_mark_eV": -5.6, "upper_mark_eV": -1.2}}, "states_at_the_fermi_level_per_eV_per_atom": 0.74, "mean_states_per_eV_per_atom_in_ranges_from_the_fermi_level": {"−1.5 to 0 eV": 0.9, "−0.3 to 0 eV": 0.86, "0 to 0.3 eV": 0.55, "0 to 1.5 eV": 0.9}, "shares_at_the_fermi_level_percent": {"Mn 3d": 47, "Zr 4d": 35, "Ge 4p": 4, "the rest": 14}, "states_at_the_fermi_level_per_eV_per_atom_of_its_element": {"Zr 4d": 0.77, "Mn 3d": 0.7, "Ge 4s": 0.013, "Ge 4p": 0.16}}, "structure": {"cell": {"a": 8.76, "b": 5.243, "c": 5.2, "beta": 124.03}, "sites": [["Zr", "4i", 0.379, 0, 0.6295], ["Mn", "2a", 0, 0, 0], ["Mn", "4e", 0.25, 0.25, 0], ["Ge", "2c", 0, 0, 0.5]], "relaxed_in": "r²SCAN", "starting_structure": "a calculated one from the Alexandria database"}, "ground_state": {"method": "r²SCAN", "program": "our DFT code", "energy_above_hull_meV_per_atom": 98, "magnetic_order": "ferrimagnetic", "kind_of_order_is_decided_in_this_method": false}, "notes_on_the_results": {"notes": ["Within 1.5 eV of the Fermi level the density of states, per eV and atom and averaged over about 0.1 eV, is highest (1.25) at +0.60 eV. Within 1.5 eV of the Fermi level it is lowest (0.50) at +0.20 eV.", "The remaining notes are on the crystal's structure and ground state.", "Another structure of this formula, one built by analogy with a form of Zr₂Fe₃Ge, in space group P6_3/mmc, lies 36 meV per atom below the crystal.", "The magnetic order is undecided, since most of the net moment is that of Mn spins, alone or in chains or layers, on which the other spins' couplings largely cancel, and no order was obtained that differs only in that these alternate.", "A non-collinear magnetic order, of which none was calculated, is likely to be lower.", "Against the structure on which the magnetic orders were first compared, the lowest one's relaxation strains the crystal by up to 4.2% and shifts atoms by up to 0.05 Å.", "The starting and relaxed structures are both distorted forms of one more symmetric crystal, but about different axes of it. The given structure, and any values by direction, are those of one domain of that distortion. A mixture of domains, or warmth, could average the distortion out."]}, "run_times": {"this_property": ["Our DFT code, r²SCAN single point with density of states (6 atoms, 8×8×8 k-mesh, 3,840-point k-mesh for the density of states, spin-polarised): 71 s on 16 vCPUs (Intel Xeon)."]}}